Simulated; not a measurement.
{"formula": "Cs(UO2)2(C2O4)2(OH)·H2O", "space_group": "P2_1/m", "property": "electric field gradients and quadrupole couplings", "method": {"name": "r²SCAN+U (U = 1 eV on uranium)", "program": "dft", "known_error": "In our tests on 74 crystals, none a known magnet or with a U, 83 quadrupole couplings lay typically 10% from the measured ones, but small ones can be far off, and in four salts with nearly degenerate d orbitals Fe's Mössbauer splittings were mostly 1.6 to 3 times too large."}, "notes": ["The gradients are for atoms at rest. Vzz is the tensor's principal value of largest size. A coupling is the size of eQVzz/h, for the isotope's tabulated quadrupole moment Q (Stone, IAEA, INDC(NDS)-0833, 2021). A site's number counts its element's sites in the structure's order. The gradients are calculated with harder PAW data than usual, which can change the gradients at elements other than U by about a tenth.", "Spin–orbit coupling is left out, which can move the gradients at and beside U. In our tests it moved some heavy elements' by next to nothing, and Bi's in Bi₂Se₃ by over half.", "Our tests had no ²H. Where water or a CH₃, NH₃ or NH₄ group turns, a measured coupling is an average, and can be far smaller.", "The remaining notes are on the crystal's structure and ground state.", "In our tests on UO₂, CeO₂ and CeF₃, the gap in r²SCAN+U was about 1 to 3 eV too narrow (against the measured gaps in Chen and Kaltsoyannis, J. Phys. Chem. C 126, 11426, 2022; Lukens et al., Chemical Science, 2023; and Itoh et al., Journal of Luminescence, 2009).", "With spin–orbit coupling a gap in r²SCAN+U is usually too narrow, so it needn't be nearer the real one than the gap without."], "caution": "Some of these results are doubtful; see the notes after them.", "values": {"sites": {"Cs": {"Vzz_1e21_V_per_m2": 3.38, "asymmetry": 0.38, "isotope": "133Cs", "quadrupole_coupling_size_MHz": 0.281, "highest_NQR_line_MHz": 0.059}, "U": {"Vzz_1e21_V_per_m2": 110, "asymmetry": 0.04, "Vzz_axis": "towards a neighbouring O"}, "H1": {"Vzz_1e21_V_per_m2": 4.24, "asymmetry": 0.05, "isotope": "2H", "quadrupole_coupling_size_MHz": 0.293, "highest_NQR_line_MHz": 0.224}, "H2": {"Vzz_1e21_V_per_m2": 3.9, "asymmetry": 0.11, "isotope": "2H", "quadrupole_coupling_size_MHz": 0.27, "highest_NQR_line_MHz": 0.21}, "C1": {"Vzz_1e21_V_per_m2": 4.72, "asymmetry": 0.13}, "C2": {"Vzz_1e21_V_per_m2": 4.56, "asymmetry": 0.08}, "O1": {"Vzz_1e21_V_per_m2": -14.4, "asymmetry": 0.83, "isotope": "17O", "quadrupole_coupling_size_MHz": 8.89, "highest_NQR_line_MHz": 2.42}, "O2": {"Vzz_1e21_V_per_m2": 10.8, "asymmetry": 0.28, "isotope": "17O", "quadrupole_coupling_size_MHz": 6.68, "highest_NQR_line_MHz": 1.97}, "O3": {"Vzz_1e21_V_per_m2": 0.98, "asymmetry": 0.12, "isotope": "17O", "quadrupole_coupling_size_MHz": 0.609, "highest_NQR_line_MHz": 0.182}, "O4": {"Vzz_1e21_V_per_m2": -11.1, "asymmetry": 0.62, "isotope": "17O", "quadrupole_coupling_size_MHz": 6.85, "highest_NQR_line_MHz": 1.93}, "O5": {"Vzz_1e21_V_per_m2": -10.4, "asymmetry": 0.82, "isotope": "17O", "quadrupole_coupling_size_MHz": 6.43, "highest_NQR_line_MHz": 1.75}, "O6": {"Vzz_1e21_V_per_m2": -11.4, "asymmetry": 0.58, "isotope": "17O", "quadrupole_coupling_size_MHz": 7.05, "highest_NQR_line_MHz": 2.0}, "O7": {"Vzz_1e21_V_per_m2": 1.21, "asymmetry": 0.09, "isotope": "17O", "quadrupole_coupling_size_MHz": 0.746, "highest_NQR_line_MHz": 0.223}, "O8": {"Vzz_1e21_V_per_m2": -11.2, "asymmetry": 0.61, "isotope": "17O", "quadrupole_coupling_size_MHz": 6.92, "highest_NQR_line_MHz": 1.95}}}, "structure": {"cell": {"a": 5.544, "b": 13.851, "c": 9.503, "beta": 97.91}, "sites": [["Cs", "2e", 0.0686, 0.25, 0.1418], ["U", "4f", 0.2831, 0.5891, 0.2619], ["H", "2e", 0.4416, 0.25, 0.6411], ["H", "4f", 0.3333, 0.6956, 0.623], ["C", "4f", 0.0164, 0.5474, 0.5414], ["C", "4f", 0.4648, 0.0508, 0.0216], ["O", "2e", 0.5965, 0.25, 0.3217], ["O", "2e", 0.603, 0.25, 0.6943], ["O", "4f", -0.0033, 0.1245, 0.8379], ["O", "4f", 0.0692, 0.0517, 0.3439], ["O", "4f", 0.1277, 0.6136, 0.4863], ["O", "4f", 0.3412, 0.0558, 0.1221], ["O", "4f", 0.433, 0.0578, 0.6391], ["O", "4f", 0.4626, 0.6197, 0.0472]], "relaxed_in": "r²SCAN+U (U = 1 eV on uranium)", "starting_structure": "a calculated one from the Materials Project"}, "ground_state": {"method": "r²SCAN+U", "program": "dft", "energy_above_hull_meV_per_atom": 64, "magnetic_order": "none"}, "notes_on_the_results": {"notes": ["Among the atoms of U, Vzz lies along 2 different directions.", "Where the asymmetry is near 1, Vzz's sign and axis say little.", "The remaining notes are on the crystal's structure and ground state.", "The ground state's band edges weren't searched for again with spin–orbit coupling, so its gap with that may be too wide."]}, "run_times": {"this_property": ["r²SCAN+U single point with electric field gradients (48 atoms, 56 k-points, 800 eV cutoff): 2.4 min on 16 vCPUs (AMD EPYC)."]}}